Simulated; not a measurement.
{"material": "amorphous Hf₅₁Al₂₅La₂₄ oxide", "family": "amorphous high-κ oxides", "design": {"base": "Hf", "second": "La", "second_percent": 24, "third": "Al", "third_percent": 25, "fourth": null, "fourth_percent": 0, "nitrogen": 0}, "nominal_atomic_percent": {"Al": 9.07, "Hf": 18.51, "La": 8.71, "O": 63.7}, "method": "One cell of this glass, which learned potentials quenched from the melt and DFT then relaxed. One cell's values scatter about the glass's. Springs kept the hot anions from pairing. So fast a quench leaves more disorder than a real glass has, and the composition may really crystallise or unmix. VASP then calculated the cells in r²SCAN+rVV10 at one k-point, without spin. A cell counts as relaxed if no force is over 0.15 eV/Å. A learned potential proposes how the ions follow a strain or a field, and directions in which it slides are pinned. That can leave one cell's modulus a fifth too high. The moduli are Voigt's averages, an upper bound. Neighbours are counted within 1.32 times the cation's usual distance to its three nearest anions, and their means are over the cations. The mean bond length averages each kind of bond's median. The formation energy is from the elements' crystals and molecules, whose runs had their own cutoff and k-meshes, with no correction. The electrons' responses are plain r²SCAN's. The spectrum is of independent electrons on a finer mesh, with the empty bands raised by HSE06's shift. Tauc's line is fitted where α is 30,000 to 200,000 per cm, and no gap is given where it ends well below the cells' lowest transitions. The index is at 633 nm, from ε∞ in a finite field, with that spectrum's dispersion.", "check_against_measurements": {"summary": "Against measurements on dense films and bulk glasses of oxides and oxynitrides, this method's mean error, and its root-mean-square error in a change, were: density 1% low and 5% (45 cases); Young's modulus 18% low and 21% (29 cases); index 1% high and 3% (34 cases); dielectric constant κ 3% low and 37% (76 cases); Tauc gap 13% low and 23% (31 cases, and 1 with no value). Over amorphous materials of all sorts, they were 1% high and 2% for 50 bond lengths, and 1% high and 13% for 53 coordination numbers. No formation energy or thermal conductivity was compared.", "properties": {"density": {"bar": "met", "least_change_taken_as_resolved": "12%"}, "Young's modulus": {"bar": "missed, with an error in a change of 21% (23% among films), against a bar of 11% and 64% for predicting no change", "least_change_taken_as_resolved": "26%"}, "refractive index": {"bar": "missed, with an error in a change of 4.1% among films, against a bar of 3.5% and 19% for predicting no change", "least_change_taken_as_resolved": "7%"}, "dielectric constant κ": {"bar": "missed, with an error in a change of 37% (45% among films), against a bar of 15% and 90% for predicting no change", "least_change_taken_as_resolved": "57%"}, "Tauc gap": {"bar": "missed, with an error in a change of 23%, against a bar of 9% and 39% for predicting no change", "least_change_taken_as_resolved": "26%"}, "mean bond length": {"bar": "missed, with an error in a change of 2.7% among films, against a bar of 2% and 22% for predicting no change", "least_change_taken_as_resolved": "4%"}, "mean coordination number": {"bar": "missed, with an error in a change of 13% (15% among films), against a bar of 10% and 69% for predicting no change", "least_change_taken_as_resolved": "17%"}}}, "atoms_in_the_cell": {"Al": 10, "Hf": 19, "La": 8, "O": 65}, "density_g_per_cm3": 7.098, "youngs_modulus_gpa": 111.938, "mean_coordination": 5.865, "mean_bond_length_angstrom": 2.151, "formation_energy_ev_per_atom": -3.634, "static_dielectric_constant": 16.582, "refractive_index": 1.959, "tauc_gap_ev": 5.71, "bulk_modulus_gpa": 101.999, "shear_modulus_gpa": 42.495, "electronic_dielectric_constant": 3.742, "hse06_gap_between_levels_at_gamma_ev": 5.626, "failures": [], "structure_from_the_learned_potential": {"cubic_cell_side_angstrom": 11.095, "positions_angstrom": {"Al": [[2.529, 0.722, 7.714], [2.322, 6.644, 0.362], [4.633, 6.321, 9.525], [2.447, 6.579, 5.772], [3.749, 2.49, 1.01], [0.44, 1.28, 0.93], [1.814, 1.386, 4.731], [7.015, 10.922, 9.107], [10.924, 2.983, 3.41], [9.958, 3.088, 10.156]], "Hf": [[10.747, 5.92, 7.079], [10.314, 2.737, 6.73], [5.285, 5.187, 6.957], [6.266, 6.698, 4.256], [4.948, 5.685, 1.319], [10.592, 6.294, 10.765], [11.039, 9.871, 2.774], [3.33, 7.977, 3.348], [9.144, 7.964, 5.015], [2.801, 10.958, 1.772], [10.442, 0.337, 8.885], [5.085, 8.9, 0.035], [8.447, 8.169, 1.609], [7.934, 4.574, 1.544], [8.097, 4.081, 4.791], [11.09, 5.953, 3.1], [6.075, 9.986, 3.286], [2.222, 9.14, 9.589], [3.052, 4.41, 3.803]], "La": [[6.294, 3.027, 9.636], [5.137, 1.916, 5.947], [8.114, 7.844, 8.595], [0.862, 9.34, 6.4], [5.034, 9.216, 6.668], [8.165, 1.048, 1.42], [8.237, 0.007, 5.852], [2.339, 3.584, 9.144]], "O": [[1.998, 6.329, 3.974], [9.365, 4.529, 6.383], [5.428, 10.843, 5.037], [4.172, 2.758, 10.443], [0.076, 4.316, 10.41], [3.043, 10.127, 8.03], [2.077, 1.85, 0.933], [10.33, 0.575, 6.913], [0.799, 10.658, 1.007], [6.176, 3.447, 7.362], [3.821, 7.925, 9.448], [4.391, 1.083, 1.826], [8.554, 3.385, 0.051], [3.492, 5.495, 10.817], [3.56, 7.438, 1.316], [8.686, 10.384, 8.844], [1.67, 8.902, 2.772], [10.759, 6.568, 5.033], [6.684, 9.325, 1.257], [1.235, 1.345, 8.722], [2.068, 0.332, 6.067], [7.571, 8.48, 3.588], [1.23, 7.439, 10.296], [8.162, 6.198, 4.721], [6.855, 6.277, 2.191], [10.394, 1.433, 10.717], [10.137, 7.893, 2.899], [7.643, 8.857, 6.254], [6.216, 4.377, 0.511], [1.541, 0.311, 3.376], [9.493, 5.916, 1.409], [9.538, 2.437, 8.584], [9.902, 7.905, 6.942], [5.15, 8.401, 4.209], [10.239, 9.782, 4.709], [0.456, 9.744, 8.772], [3.665, 2.024, 7.65], [9.791, 4.346, 3.504], [6.132, 4.612, 4.972], [0.29, 2.289, 4.953], [3.151, 2.532, 4.532], [5.66, 7.004, 10.962], [6.413, 0.352, 7.526], [9.089, 7.783, 10.822], [3.892, 3.969, 2.001], [6.983, 0.961, 10.432], [9.329, 9.982, 1.659], [6.126, 9.426, 9.483], [1.17, 4.092, 3.135], [0.623, 4.095, 7.348], [3.841, 5.194, 8.345], [6.196, 6.087, 8.604], [4.462, 6.077, 3.321], [8.549, 2.304, 5.58], [9.855, 6.126, 8.885], [7.51, 0.257, 3.433], [1.427, 6.907, 7.13], [3.473, 5.141, 5.732], [3.28, 10.044, 11.0], [7.572, 3.242, 2.914], [0.958, 6.153, 1.307], [2.923, 8.266, 5.446], [5.639, 6.986, 6.176], [10.46, 1.795, 2.233], [4.254, 9.64, 2.309]]}}, "structure_relaxed_by_dft": {"cubic_cell_side_angstrom": 11.078, "positions_angstrom": {"Al": [[2.53, 0.72, 7.713], [2.326, 6.642, 0.359], [4.635, 6.304, 9.513], [2.43, 6.565, 5.766], [3.758, 2.486, 1.006], [0.444, 1.28, 0.921], [1.807, 1.383, 4.726], [7.002, 10.898, 9.093], [10.901, 2.982, 3.406], [9.947, 3.081, 10.143]], "Hf": [[10.724, 5.912, 7.079], [10.296, 2.736, 6.721], [5.276, 5.179, 6.937], [6.247, 6.692, 4.247], [4.945, 5.672, 1.316], [10.589, 6.285, 10.758], [11.016, 9.858, 2.768], [3.319, 7.967, 3.348], [9.124, 7.949, 5.0], [2.793, 10.943, 1.763], [10.42, 0.332, 8.878], [5.064, 8.882, 0.028], [8.426, 8.16, 1.612], [7.926, 4.577, 1.541], [8.073, 4.077, 4.785], [11.07, 5.943, 3.096], [6.061, 9.969, 3.278], [2.217, 9.124, 9.572], [3.042, 4.407, 3.791]], "La": [[6.313, 3.024, 9.596], [5.121, 1.906, 5.923], [8.106, 7.824, 8.603], [0.852, 9.326, 6.391], [5.051, 9.206, 6.677], [8.154, 1.058, 1.42], [8.222, 0.01, 5.839], [2.347, 3.576, 9.14]], "O": [[1.987, 6.313, 3.968], [9.352, 4.537, 6.371], [5.437, 10.83, 5.045], [4.194, 2.757, 10.428], [0.085, 4.304, 10.402], [3.043, 10.109, 8.02], [2.083, 1.847, 0.919], [10.317, 0.572, 6.905], [0.798, 10.64, 0.996], [6.201, 3.449, 7.314], [3.815, 7.906, 9.437], [4.393, 1.081, 1.833], [8.542, 3.385, 0.046], [3.492, 5.487, 10.801], [3.569, 7.444, 1.302], [8.668, 10.358, 8.824], [1.652, 8.879, 2.765], [10.756, 6.569, 5.026], [6.654, 9.31, 1.264], [1.232, 1.334, 8.723], [2.068, 0.337, 6.065], [7.564, 8.473, 3.586], [1.232, 7.417, 10.268], [8.151, 6.184, 4.703], [6.845, 6.277, 2.188], [10.366, 1.423, 10.706], [10.106, 7.881, 2.89], [7.614, 8.841, 6.232], [6.217, 4.374, 0.498], [1.53, 0.305, 3.373], [9.494, 5.896, 1.417], [9.522, 2.433, 8.573], [9.867, 7.877, 6.933], [5.144, 8.394, 4.202], [10.219, 9.765, 4.706], [0.449, 9.725, 8.75], [3.659, 2.033, 7.643], [9.766, 4.336, 3.506], [6.099, 4.614, 4.939], [0.291, 2.291, 4.948], [3.14, 2.532, 4.52], [5.663, 6.991, 10.936], [6.398, 0.364, 7.524], [9.082, 7.768, 10.818], [3.891, 3.963, 1.998], [6.979, 0.956, 10.416], [9.307, 9.973, 1.647], [6.117, 9.399, 9.45], [1.162, 4.085, 3.113], [0.621, 4.089, 7.346], [3.833, 5.193, 8.327], [6.195, 6.055, 8.592], [4.443, 6.083, 3.311], [8.537, 2.305, 5.576], [9.829, 6.105, 8.886], [7.502, 0.254, 3.434], [1.421, 6.904, 7.133], [3.465, 5.135, 5.72], [3.273, 10.027, 10.989], [7.558, 3.236, 2.906], [0.967, 6.166, 1.313], [2.913, 8.25, 5.437], [5.642, 6.975, 6.173], [10.452, 1.777, 2.237], [4.224, 9.635, 2.339]]}}, "run_times": ["melt and quench on the learned potential PET-MAD-S 1.6 (with VASP's single points, to correct its pressure), 6 runs (99 to 102 atoms): 6,056 to 7,085 s each on 4 vCPUs (AMD EPYC).", "r²SCAN+rVV10 relaxation in VASP, 6 runs (99 to 102 atoms): 308 to 1,067 s each on 16 vCPUs (AMD EPYC, Intel Xeon).", "r²SCAN response to a field in VASP, 4 runs (99 to 102 atoms): 1,040 to 2,103 s each on 16 vCPUs (AMD EPYC, Intel Xeon).", "r²SCAN+rVV10 force constants in VASP, 4 runs (99 to 102 atoms): 855 to 1,553 s each on 16 vCPUs (AMD EPYC, Intel Xeon).", "r²SCAN+rVV10 elastic constants in VASP, 6 runs (99 to 102 atoms): 1,196 to 1,756 s each on 16 vCPUs (AMD EPYC, Intel Xeon).", "HSE06 levels in VASP, 4 runs (99 to 102 atoms): 230 to 420 s each on 16 vCPUs (AMD EPYC, Intel Xeon).", "r²SCAN optical spectrum in VASP, 4 runs (99 to 102 atoms): 749 to 1,238 s each on 16 vCPUs (AMD EPYC, Intel Xeon)."]}